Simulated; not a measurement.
{"formula": "CsHg5Cl11", "space_group": "C2/m", "property": "large polarons", "method": {"name": "r²SCAN+rVV10, by Fröhlich's model and Feynman's solution of it, from the band masses, the Born charges and the vibrations at Γ, with the response to a field in r²SCAN", "program": "dft", "known_error": "In our tests on six simple semiconductors and halides, the electrons' coupling lay within 20% of the value that follows from measurements in five (listed by Devreese, arXiv:cond-mat/0004497) and was half of it in CuCl (whose measured phonon we took from memory), and holes, edges of d or f bands and compounds of Pb, Bi or Po weren't tested."}, "notes": ["Spin–orbit coupling is left out. Where an edge is made of the levels of Hg, other than s levels, it can change that carrier's mass severalfold, and the other values change with the mass.", "Masses are in electron masses, at the polar phonons' energy from each band edge, and α is the Fröhlich coupling. The model leaves out short-range forces, which can trap a carrier whatever its α.", "Here k is in the reciprocal vectors of the cell that is given.", "The remaining notes are on the crystal's structure and ground state.", "The gap of a halide in r²SCAN+rVV10 is typically 25 to 35% too narrow, by our tests."], "caution": "Some of these results are doubtful; see the notes after them.", "values": {"electron_frohlich_coupling": null, "electron_polaron_binding_meV": null, "electron_polaron_mass_m_e": null, "hole_frohlich_coupling": null, "hole_polaron_binding_meV": null, "hole_polaron_mass_m_e": null, "mean_longitudinal_polar_phonon_meV": null}, "structure": {"cell": {"a": 11.666, "b": 13.979, "c": 6.624, "beta": 119.34}, "sites": [["Cs", "2a", 0, 0, 0], ["Hg", "2b", 0, 0.5, 0], ["Hg", "8j", 0.186, 0.1706, 0.6863], ["Cl", "2c", 0, 0, 0.5], ["Cl", "4i", 0.3476, 0, 0.6072], ["Cl", "8j", 0.0768, 0.2247, 0.3022], ["Cl", "8j", 0.204, 0.3757, 0.9256]], "relaxed_in": "r²SCAN+rVV10", "starting_structure": "a measured one from the Crystallography Open Database"}, "ground_state": {"method": "r²SCAN+rVV10", "program": "dft", "energy_above_hull_meV_per_atom": 0, "magnetic_order": "none"}, "notes_on_the_results": {"notes": ["A polar vibration is so soft that the coupling depends on small errors in the forces. The lowest polar one lies at 23 cm⁻¹, and its kinetic energy is 83% Hg and 11% Cs. Adding (2.5 meV)² to the square of each vibration's energy changes the coupling by more than our limit of 8%.", "ε∞ is 3.45 and ε₀ is 11.9, and 1/ε∞ − 1/ε₀, as a mean over directions, is 0.201. The longitudinal polar modes that screen most lie between 10 and 22 meV. Of all this, only ε∞ counts as a value.", "Electrons, at Γ: the conductivity mass is 0.49, and α uses ⟨√m⟩² = 0.51. Summed over the polar modes, α is 4.57, and with a mean phonon of 15 meV the length √(ħ/2mω) is 22.4 Å. The polaron is bound by 72.5 meV, and its mass is 1.7. None of these numbers for the electrons counts as a value, since they rest on that soft vibration.", "Holes, at the zone-boundary point k = (0, 1, 0): the conductivity mass is 1.9, and α uses ⟨√m⟩² = 2.0. Summed over the polar modes, α is 8.76, and with a mean phonon of 15 meV the length √(ħ/2mω) is 11.6 Å. The polaron is bound by 161 meV, and its mass is 230. With the band's anisotropy, the coupling is taken to add to the polaron's mass as α = 10.16 would in a round band. The polaron's binding and mass are unsure, since so strongly coupled a carrier may well trap itself and hop, which a large polaron's model doesn't describe. None of these numbers for the holes counts as a value, since they rest on that soft vibration, and since in r²SCAN+rVV10 another valley at the zone-boundary point k = (0.5, 0.5, 0), or a flat stretch of the band, lies within 0.05 eV of their edge, and the model leaves that out."]}, "run_times": {"this_property": ["r²SCAN+rVV10 finite-difference Γ-point phonons with their ground state (17 atoms, 24 k-points): 1.7 min on 16 vCPUs (AMD EPYC).", "r²SCAN DFPT permittivity and Born charges with their ground state (17 atoms, 24 k-points, further k-points of its own for the field's response): 38 s on 16 vCPUs (AMD EPYC).", "r²SCAN+rVV10 single point with band energies, 5 runs (17 atoms, 24 k-points): from 9 s (bands at 22 k-points) to 22 s (bands at 105 k-points) on 16 vCPUs, summing to 64 s.", "Together these used 55 vCPU-minutes."]}}